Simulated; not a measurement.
{"formula": "CrNi3As4", "space_group": "P2/m", "property": "band gap", "method": {"name": "HSE06, without phonons or spin–orbit coupling", "program": "dft", "known_error": "In our tests HSE06 closed several narrow gaps, of up to 0.3 eV, and an optical one of 0.75 eV. A zero can also be false where the real crystal has a lower symmetry."}, "notes": ["The run keeps the crystal's symmetry, so it could miss a gap that needs orbitals or charges to order.", "The remaining notes are on the crystal's structure and ground state.", "r²SCAN puts the magnetic metals Cr, Fe and Co too low in energy beside many of their compounds, so one that has been made can seem unstable, most of all where that element is among its competing phases.", "r²SCAN can give a metal moments that are too large, or that the real one lacks, and can choose the wrong order."], "caution": "The crystal's structure or ground state is in some doubt; see the notes after the results.", "structure": {"cell": {"a": 5.19, "b": 3.602, "c": 6.295, "beta": 90.04}, "sites": [["Cr", "1a", 0, 0, 0], ["Ni", "1d", 0.5, 0, 0], ["Ni", "1f", 0, 0.5, 0.5], ["Ni", "1h", 0.5, 0.5, 0.5], ["As", "2m", 0.2538, 0, 0.3405], ["As", "2n", 0.273, 0.5, 0.828]], "relaxed_in": "r²SCAN", "starting_structure": "a calculated one, made by putting other elements into a structure from the Materials Project or the Crystallography Open Database and relaxing it with the learned potential PET-OMat"}, "values": {"band_gap_eV": 0.0}, "ground_state": {"method": "r²SCAN", "program": "dft", "energy_above_hull_meV_per_atom": 43, "band_gap_eV": 0.0, "magnetic_order": "antiferromagnetic"}, "notes_on_the_results": {"notes": ["The remaining notes are on the crystal's structure and ground state.", "The crystal's relaxation began in space group Pm with 8 atoms in the primitive cell, and ended within 0.03 Å of the higher symmetry of space group P2/m.", "In its magnetic order, a distortion shifts atoms by up to 0.04 Å, which is averaged out in the structure that is given."]}, "run_times": {"this_property": ["HSE06 single point with band energies (32 atoms, 24 k-points, bands at 13 k-points, spin-polarised): 30 min on 32 vCPUs (AMD EPYC).", "HSE06 single point (32 atoms, 24 k-points, spin-polarised): 37 min on 16 vCPUs (AMD EPYC).", "Together these used 26 vCPU-hours."]}}